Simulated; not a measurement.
{"formula": "Zr6AuTe2", "space_group": "P-62m", "property": "electric field gradients and quadrupole couplings", "method": {"name": "r²SCAN", "program": "dft", "known_error": "These runs use's own PAW data, which differ from the ground state's."}, "notes": ["The gradients are for atoms at rest. Vzz is the tensor's principal value of largest size. A coupling is the size of eQVzz/h, for the isotope's tabulated quadrupole moment Q (Stone, IAEA, INDC(NDS)-0833, 2021). A site's number counts its element's sites in the structure's order.", "Spin–orbit coupling is left out, which can move the gradients at and beside Au and Te. In our tests it moved some heavy elements' by next to nothing, and Bi's in Bi₂Se₃ by over half."], "caution": "Some of these results are doubtful; see the notes after them.", "values": {"sites": {"Zr1": {"Vzz_1e21_V_per_m2": -9.53, "asymmetry": 0.55, "isotope": "91Zr", "quadrupole_coupling_size_MHz": 40.6, "highest_NQR_line_MHz": 11.6}, "Zr2": {"Vzz_1e21_V_per_m2": 5.37, "asymmetry": 0.6, "isotope": "91Zr", "quadrupole_coupling_size_MHz": 22.9, "highest_NQR_line_MHz": 6.46}, "Au": {"Vzz_1e21_V_per_m2": -7.59, "asymmetry": 0.0, "Vzz_axis": "along c", "isotope": "197Au", "quadrupole_coupling_size_MHz": 100, "highest_NQR_line_MHz": 50.2}, "Te": {"Vzz_1e21_V_per_m2": -1.45, "asymmetry": 0.0}}}, "structure": {"cell": {"a": 7.727, "c": 3.87}, "sites": [["Zr", "3f", 0.4105, 0, 0], ["Zr", "3g", 0.7489, 0, 0.5], ["Au", "1a", 0, 0, 0], ["Te", "2d", "1/3", "2/3", 0.5]], "relaxed_in": "r²SCAN", "starting_structure": "a calculated one from the Alexandria database"}, "ground_state": {"method": "r²SCAN", "program": "dft", "energy_above_hull_meV_per_atom": 0, "magnetic_order": "none"}, "notes_on_the_results": {"notes": ["At Au, a coarser mesh of k-points changes the gradient by 5%.", "By Löwdin's projections in the DFT code, Au's d orbitals hold 9.37 electrons, and dxy + dx²−y² − (dxz + dyz)/2 − dz² is +0.03, with z along the axis of Vzz. These counts move charge from anions to cations, so they compare only between sites with like neighbours, and to about 0.03 electron. A positive imbalance makes Vzz more positive, but uneven p orbitals, which aren't counted, often outweigh it.", "The gradient at Au is less sure than the known error says. Those of linear gold(I) were 11 to 38% too small, and those of square-planar gold(III) up to 1.9 mm/s off, most of all where the measured one is near zero.", "At Zr1, Zr2 and Te, a coarser mesh of k-points may change the gradient by up to a quarter, or by 0.04 × 10²¹ V/m² where it is small."]}, "run_times": {"this_property": ["r²SCAN single point with electric field gradients (9 atoms, 2,541 k-points): 2.0 min on 4 vCPUs (Intel Xeon).", "r²SCAN single point with electric field gradients on a coarser k-mesh as a check (9 atoms, 1,377 k-points): 1.8 min on 4 vCPUs (Intel Xeon).", "r²SCAN single point (9 atoms, 637 k-points): 31 s on 4 vCPUs (AMD EPYC).", "Together these used 17 vCPU-minutes."]}}